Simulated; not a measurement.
{"formula": "C10H8Dy2N4O14S", "space_group": "C2/c", "property": "point defect", "of": {"defect": "S vacancy"}, "method": {"name": "r²SCAN+rVV10 supercell at one k-point, searched from several starting structures in PBEsol, corrected for its size, and set against HSE06's band edges", "program": "VASP 6.6.1, with our DFT code for the band edges and the permittivity, and pydefect 0.10.1 for the correction"}, "notes": ["Charges from +2 to −6 were calculated, in a supercell of 156 atoms whose images lie 11.0 Å apart. There, at one mean-value k-point, away from Γ, VASP relaxed 69 defect structures with PBEsol, and then, with r²SCAN+rVV10, the best at each charge that the defect held. A relaxation stops, often at its first step in the second functional, once it is predicted to gain under 4 meV more in the first or 8 meV in the second, and that gain is counted. One that runs out of steps may have up to 50 meV left. The size correction (after Kumagai and Oba) uses a static permittivity of 4.7 to 6.1 by axis.", "Only the nearest neighbours are listed, so longer bonds may be left out.", "The remaining notes are on the crystal's structure and ground state.", "Dy is calculated as trivalent, with its 4f electrons held in the core, so their moment and levels are left out. Its PAW file is pslibrary's, regenerated with an added f projector that was set by agreement with VASP.", "The gap in r²SCAN+rVV10 is usually too narrow, but the 4f levels that are left out, above all Pr's and Tb's, can really lie inside a wide gap, and make the real one narrower still."], "caution": "Some of these results are doubtful; see the notes after them.", "structure": {"cell": {"a": 20.935, "b": 6.584, "c": 12.869, "beta": 108.91}, "sites": [["Dy", "8f", 0.1474, 0.0662, 0.2858], ["C", "8f", 0.0823, 0.4764, 0.0876], ["C", "8f", 0.1261, 0.3894, 0.9596], ["C", "8f", 0.1322, 0.2323, 0.0337], ["C", "8f", 0.1543, 0.4241, 0.8696], ["C", "8f", 0.1646, 0.0318, 0.0446], ["O", "8f", 0.0413, 0.1101, 0.6999], ["O", "8f", 0.0493, 0.1426, 0.333], ["O", "8f", 0.1599, 0.3958, 0.3424], ["O", "8f", 0.173, 0.2744, 0.8255], ["O", "8f", 0.169, 0.0627, 0.633], ["O", "8f", 0.186, 0.041, 0.4728], ["O", "8f", 0.2385, 0.4012, 0.6809], ["N", "8f", 0.0939, 0.4591, 0.4961], ["N", "8f", 0.1054, 0.2897, 0.1134], ["H", "8f", 0.058, 0.4297, 0.6327], ["H", "8f", 0.0795, 0.3244, 0.4563], ["H", "8f", 0.2203, 0.4089, 0.7416], ["H", "8f", 0.2154, 0.2785, 0.6426], ["S", "4e", 0, 0.013, 0.25]], "relaxed_in": "r²SCAN+rVV10", "starting_structure": "a measured one from the Crystallography Open Database"}, "values": {"stable_charges": null, "transition_levels": null, "formation_energy_with_fermi_level_at_valence_band_top_eV": null, "formation_energy_with_fermi_level_in_mid_gap_eV": null}, "ground_state": {"method": "r²SCAN+rVV10", "program": "our DFT code", "energy_above_hull_meV_per_atom": 103, "magnetic_order_without_4f_moments": "none"}, "notes_on_the_results": {"notes": ["The band edges are HSE06's, by our DFT code, 4.5 eV apart. Aligned by the mean electrostatic potential, HSE06's valence-band top lies 0.44 eV below r²SCAN+rVV10's, and its conduction-band bottom 0.43 eV above r²SCAN+rVV10's, whose gap is 3.65 eV with the supercell's settings. The 4f electrons of Dy are held in the core, so any band edge, level or trapping that they would bring is left out. Unless it is said below, a deep level stays put while those edges move, so its depth changes by that edge's shift.", "The defect's levels aren't settled, since at a charge of −4 a run didn't finish or didn't settle.", "The study goes on without counting those runs of the defect, so none of the numbers below is settled. The perfect crystal itself may gain by the distortion that one of the defect's states sets off. As the Fermi level rises through the gap, the defect's charge goes from +1 to −1, then −3. (+1/−1) isn't settled: it comes out 1.53 eV above the valence-band top and 2.99 eV below the conduction-band bottom, but would move towards the trapped hole's level by as much as that one is too deep, divided by its change of charge. The crossing (+1/−2) doesn't depend on that, and lies 2.40 eV above the valence-band top. (−1/−3) isn't settled: it comes out 3.42 eV above the valence-band top and 1.09 eV below the conduction-band bottom, but would move towards the trapped hole's level by as much as that one is too deep, divided by its change of charge. The crossing (−2/−3) doesn't depend on that, and lies 2.69 eV above the valence-band top.", "At a charge of −3, with one unpaired electron and 95% of the atoms' spin on two O, one Dy atom nearby moves 1.4 Å towards the site, and then has 6 O at 2.20 to 2.48 Å and 1 N at 2.50 Å, while one other Dy atom moves 1.0 Å towards the site, and 6 atoms have between them formed 2 H–O bonds of 0.98 Å and 1 O–O bond of 1.33 Å. At a charge of −2, one O atom nearby moves 1.6 Å, and then has 1 C at 1.26 Å, while 6 other O atoms move 0.8 to 1.4 Å, and 5 atoms have between them formed 1 H–O bond of 0.99 Å and 2 O–O bonds of 1.45 to 1.49 Å. At a charge of +1, with one unpaired electron and 83% of the atoms' spin on three O, one O atom nearby moves 3.1 Å, into the empty site, and then has 1 O at 1.24 Å, while 2 other O atoms move 1.9 to 2.0 Å, and 4 atoms have between them formed 2 O–O bonds of 1.24 to 1.32 Å. At a charge of −1 the defect has the trapped hole. 41% of its orbital is on one O, with 51% in all on two more O nearby. The first O's 2 bonds to O, of 1.45 to 1.49 Å, shorten by 0.07 Å, and its 2 bonds to Dy, of 2.53 to 2.80 Å, lengthen by between 0.13 and 0.43 Å. The O moves 0.27 Å relative to those neighbours.", "Formation energy, not settled: 7.81 eV with the Fermi level in mid-gap (7.02 eV at the valence-band top and 3.37 eV at the conduction-band bottom), with a chemical potential, counted from the element at 0 K, of 0.00 eV for S, in equilibrium with elemental C, elemental S, solid C₃H₃O₃N₃ from the Materials Project and solid (NH₄)₂SO₄ from the Materials Project. By these energies the crystal can't form from H₂, N₂ and O₂ at 1000 K and 1 bar (−0.71 eV for H, −1.03 eV for N and −1.10 eV for O), so, of the growths that its competing phases allow, the one that needs the least of those gases is taken, whether or not it is the best. These energies put the crystal 102 meV per atom above its competing phases of other formulas, so it is taken as level with them, which narrows the chemical potentials' range or fixes them.", "At a charge of +1 the defect can capture an electron from the conduction-band bottom, which frees 2.82 eV. Its luminescence isn't settled, since its levels aren't, so these numbers are only for information. The atoms then rearrange, by 15.3 amu^½ Å in mass-weighted distance, and give 1.72 eV to phonons, so the emission peaks at 1.10 eV. Of that relaxation, 0.28 eV is the correction for the cell's size, mostly for the ions' polarisation beyond it. The motion and its forces are only those within the cell. An atom moves by 1.5 Å or more, so that distance is too long if a like site lies nearer. By the forces that set off that motion, the phonons' mean energy is 73 meV, and so the Huang–Rhys factor is 24. That makes the band 0.83 eV wide at half its height in the cold, and 0.89 eV at 300 K. The two states' parabolas cross 0.18 eV up, which is the classical barrier to capture without light. Any error in HSE06's gap passes into these energies. This capture is at the level (+1/0), 1.70 eV above the valence-band top and 2.82 eV below the conduction-band bottom. That isn't among the levels above, since the state at a charge of 0 misses being stable by 0.17 eV where it comes nearest. In that state, one O atom nearby moves 2.0 Å, into the empty site, and then has 1 O at 1.35 Å, while one other O atom moves 1.6 Å, and 4 atoms have between them formed 2 O–O bonds of 1.35 Å.", "At a charge of +2, −2 and −4 at least one starting structure didn't settle, or rearranged the whole cell, and is left out. At the higher charges, the vacancy's holes can bond the anions around it in many ways. So further starting structures brought those anions together, or moved one towards the empty site. The most promising new structures, if any, were also relaxed in r²SCAN+rVV10, and count where it finds them clearly lower. A still lower one isn't ruled out."], "on_the_method": {"known_error": "This sort of defect wasn't checked systematically, but donors' levels deeper than 0.1 eV were 0.4 eV from measured ones on average, and anion vacancies' 0.6 eV; formation energies were 0.5 eV off for Schottky and Frenkel pairs, nearly all in halides, and a like calculation of neutral oxygen vacancies was 0.8 eV off."}}, "run_times": {"this_property": ["Our DFT code, r²SCAN single point, 2 runs (78 atoms): 14 s (16 k-points) and 15 s (60 k-points) on 16 vCPUs.", "Our DFT code, r²SCAN single point with band energies, 3 runs (78 atoms): from 14 s (16 k-points, bands at 5 k-points) to 19 s (30 k-points, bands at 4 k-points) on 16 vCPUs, summing to 52 s.", "Our DFT code, HSE06 single point with band energies (78 atoms, 9 k-points, bands at 1 k-point): 4.7 min on 32 vCPUs (Intel Xeon).", "Our DFT code, r²SCAN DFPT Γ-point phonons, permittivity and Born charges with their ground state (78 atoms, 16 k-points): 2.7 h on 16 vCPUs (AMD EPYC).", "pydefect, finite-size charge corrections, 112 runs: 2 to 16 s each on 4 vCPUs, summing to 6.5 min.", "Its runs, timed or not, include those on the perfect crystal, and any on an element, but not those behind its hull of competing phases."]}}